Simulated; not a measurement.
{"formula": "HfTaCo4", "space_group": "F-43m", "property": "relaxed structure and formation energy", "method": {"name": "r²SCAN", "program": "dft", "known_error": "On magnetic metals in our tests, it missed measured formation enthalpies by 0.08 eV per atom and volumes by 2% on average. Its competing phases and elements may have used any of our builds. Put on one zero, their energies agreed within 0.13 meV per atom in nine of ten, but about one magnetic run in fifty ended in another state."}, "notes": ["A learned potential took the relaxation's first steps, and DFT finished it. No distortion of lower symmetry was looked for, except any that an order of spins or orbitals brings, so the crystal may be unstable against one.", "The values with spin–orbit coupling rest on a further run, with no atom moved and the spins started along c. All the others leave it out.", "The hull is built from a list of measured and predicted phases of these elements, in the same method. Most of those were relaxed by a learned potential and then loosely by DFT, which in a few left the potential's cell as it was.", "In our tests the cohesive energies of 22 transition metals missed by 0.4 eV per atom on average, and a compound carries its elements' errors in proportion.", "The states at the Fermi level are averaged over about 0.1 eV.", "The formation energy is relative to hcp Hf, bcc Ta and ferromagnetic fcc Co (lower in r²SCAN than its usual form).", "Our list of phases has no other structure of this formula, so none was compared.", "r²SCAN puts the magnetic metals Cr, Fe and Co too low in energy beside many of their compounds, so one that has been made can seem unstable, most of all where that element is among its competing phases. In our tests, the formation energies of CoSb, Co₂P, Zr₂Co, HfCo₂, FeGe, FeSi and Cr₃Si lay about 0.1 to 0.2 eV per atom above measured ones, but those of Pt's alloys with Cr or Fe (CrPt₃, FePt, FePt₃ and Fe₃Pt) lay about as far below.", "r²SCAN can give a metal moments that are too large, or that the real one lacks, and can choose the wrong order."], "structure": {"cell": {"a": 6.816}, "sites": [["Hf", "4a", 0, 0, 0], ["Ta", "4c", 0.25, 0.25, 0.25], ["Co", "16e", 0.6248, 0.6248, 0.6248]], "relaxed_in": "r²SCAN", "before_relaxation": {"source": "a calculated one from the Alexandria database", "space_group": "F-43m", "cell": {"a": 6.8}, "sites": [["Hf", "4a", 0, 0, 0], ["Ta", "4c", 0.25, 0.25, 0.25], ["Co", "16e", 0.6251, 0.6251, 0.6251]]}}, "values": {"formation_energy_eV_per_atom": -0.152, "energy_above_hull_meV_per_atom": 78, "cohesive_energy_eV_per_atom": 5.69, "band_gap_eV": 0.0, "states_at_fermi_level_per_eV_per_atom": 0.8, "unenhanced_sommerfeld_coefficient_mJ_per_K2_per_mol_of_atoms": 1.89, "density_g_per_cm3": 12.48, "volume_Å3_per_atom": 13.19, "magnetic_order": "ferromagnetic", "kind_of_order_is_decided_in_this_method": true, "net_moment_μB_per_formula_unit": 4.82, "formation_energy_with_spin_orbit_eV_per_atom": -0.157, "band_gap_with_spin_orbit_eV": 0.0, "states_at_fermi_level_with_spin_orbit_per_eV_per_atom": 0.84, "dimensions_of_bonding": 3, "is_polar": false, "nearest_neighbours_Å": {"Co–Co": 2.41, "Hf–Co": 2.83, "Ta–Co": 2.83}, "neighbours": {"Hf": "12 Co at 2.83 Å and 4 Ta at 2.95 Å", "Ta": "12 Co at 2.83 Å and 4 Hf at 2.95 Å", "Co": "6 Co at 2.41 Å, 3 Ta at 2.83 Å and 3 Hf at 2.83 Å [icosahedron]"}, "lowest_mixture_of_other_formulas": [{"formula": "Hf6Co23", "space_group": "Fm-3m", "share_of_atoms": 0.569, "formation_energy_eV_per_atom": -0.211, "structure_is_from": "the Materials Project"}, {"formula": "TaCo", "space_group": "Pm-3m", "share_of_atoms": 0.333, "formation_energy_eV_per_atom": -0.207, "structure_is_from": "the Materials Project"}, {"formula": "HfCo", "space_group": "Pm-3m", "share_of_atoms": 0.098, "formation_energy_eV_per_atom": -0.412, "structure_is_from": "the Materials Project"}], "energy_above_that_mixture_meV_per_atom": 78}, "notes_on_the_results": {"notes": ["The relaxed crystal is itself among the listed phases, one from Alexandria."]}, "run_times": {"relaxation_and_ground_state": ["The learned potential PET-OMat, first guess at the structure, which DFT may not use (6 atoms): 9 s on 4 vCPUs (AMD EPYC).", "r²SCAN single point, 10 runs: from 6 s (6 atoms, 8×8×8 k-mesh, light settings) to 33 s (12 atoms, 256 k-points, spin-polarised, light settings) on 4 vCPUs (AMD EPYC), summing to 3.3 min.", "r²SCAN single point (12 atoms, 500 k-points, spin-polarised): 24 s on 16 vCPUs (AMD EPYC).", "r²SCAN relaxation (6 atoms, 8×8×8 k-mesh, spin-polarised, 5 steps): 26 s on 4 vCPUs (AMD EPYC).", "r²SCAN relaxation, 2 runs (spin-polarised): 18 s (6 atoms, 8×8×8 k-mesh, 7 steps) and 22 s (12 atoms, 256 k-points, 8 steps) on 16 vCPUs (AMD EPYC).", "r²SCAN single point with band energies (6 atoms, 10×10×10 k-mesh, bands at 108 k-points, spin-polarised): 30 s on 4 vCPUs (AMD EPYC).", "r²SCAN single point with density of states (6 atoms, 6×6×6 k-mesh, 12×12×12 k-mesh for the density of states, spin-polarised): 14 s on 4 vCPUs (AMD EPYC).", "r²SCAN+SOC single point with density of states (6 atoms, 6×6×6 k-mesh, 12×12×12 k-mesh for the density of states): 29 s on 16 vCPUs (AMD EPYC).", "Together these used 43 vCPU-minutes."]}}